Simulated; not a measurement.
{"subject": "Diffusion of one Mn adatom at a close-packed step of Au(100)", "series": ["Adatoms at a close-packed step of Au(100), in which the adatom changes", "Mn adatoms at a close-packed step of metals' fcc (100) faces, in which the substrate's metal changes"], "substrate": "The cell has Au₈₀ and one adatom, in 11.60 × 13.29 Å at 84°, and is 24.1 Å high. It was cut from the fcc crystal (a = 4.101 Å in r²SCAN+rVV10), with close-packed rows along x, and its lowest 40 atoms are held. The slab is the vicinal (9 1 1) face, whose straight steps have no kinks and lie only four or five rows apart. The clean slab was relaxed in each semilocal method, also from one random shake, which found nothing lower by over 0.02 eV. No other reconstruction was tried, whatever the real face does.", "method": {"r²SCAN+rVV10": "Plane-wave PAW in the DFT code, with a cutoff of 510 eV (the middle of a smooth one), 3 × 3 k-points centred on Γ, Gaussian smearing of 0.15 eV extrapolated to zero, and a dipole correction. Spin is collinear, with a free moment. Each site and saddle is converged to 0.03 eV/Å on DFT's own forces, and each saddle's DFT curvature along its path is negative or nearly zero, unless a doubt says otherwise. Forces had an SCF tolerance of 1e-6 eV an atom, which is looser than the default. Each energy had the default, and the program's search for lower electronic states.", "PBEsol": "Converged in the same way at its own lattice constant (-0.4%), with a cutoff of 420 eV. Its points began at r²SCAN+rVV10's, and it had no search of its own for other sites or paths.", "RPBE": "Converged in the same way at its own lattice constant (+2.4%), with a cutoff of 420 eV. Its points began at r²SCAN+rVV10's, and it had no search of its own for other sites or paths.", "search": "The learned potential PET-OMat-S v1.0.0, corrected to this case's 27 r²SCAN+rVV10 points, proposed the structures. From 19 unlike places it found 4 sites and traced 6 paths between sites, and 1 exchange with one surface atom, of which DFT followed the lowest if it came within about 0.6 eV of the hops. Every energy here is DFT's, but which sites a saddle joins, and the stability of each point in other directions, rest on that corrected potential.", "left_out": "The energies have no zero-point or thermal part, and no spin–orbit coupling. The cell is neutral, and the surface has no defects but those named."}, "known_errors": ["Against 5 measured barriers along steps, r²SCAN+rVV10's median error is 35% (0.27 eV), and against 10 measured Ehrlich–Schwoebel barriers it is 0.15 eV (120% of their mean size), with 0.68 eV the worst. PBEsol's are 39% and 136%, and RPBE's 30% and 98%. Always guessing the median measured value would err by 18% and 0.05 eV (44%), so both miss our marks. It was noticed afterwards that one measured descent probably counts from a trap at the step's brink. Counted so, r²SCAN+rVV10's median error falls to 0.10 eV (85%), which still misses. Real steps have kinks, at which descent can be easier. On flat faces, mostly of metals, r²SCAN+rVV10's barriers have a median error of 26% against 87 measurements, which misses our mark of 20%.", "Against 26 measured adsorption energies of metal atoms, nearly all on metals, r²SCAN+rVV10's median error is 26% (0.53 eV; always guessing the measured median gives 15%), and it binds too strongly in 21. That misses our mark of 10%.", "A harder search from other starts, begun on another potential, was made for 7 random cases of this sort (1 slower one had not ended, and may do worse). It changed none of 27 barriers by over 0.03 eV, and 1 more had a value in only one of the searches. Rearranged structures are only met by chance, and it met one over 0.1 eV below the usual search's lowest in none of those cases.", "In 4 random cases at steps, one more layer with a finer k-mesh and more vacuum changed barriers by a mean of 0.02 eV (4% of their mean size) and at most 0.05 eV, and adsorption energies by a mean of 0.01 eV (1% or less of their mean size) and at most 0.01 eV. It changed one case's Ehrlich–Schwoebel barriers by more, from +0.09 to -0.06 eV by a hop, and from -0.07 to -0.16 by exchange. Wider terraces weren't tried. "], "meanings": "An adsorption energy is from the clean slab and the free atom, and is negative where the atom binds. The terrace's hop runs along the step, between the first and second rows behind the edge's own. A barrier for descending counts from the lowest site at the brink, or from the terrace's if the brink has none. An Ehrlich–Schwoebel barrier is the descent's saddle less that of the terrace's hop. In an exchange the adatom takes the place of an atom of the edge, and pushes it out to the step's foot. Exchange on the terrace and along the foot isn't covered, though on some (100) faces it is the terrace's easier move.", "energies_eV": {"barrier for hopping on the terrace": {"r²SCAN+rVV10": 0.792, "PBEsol": 0.881, "RPBE": 0.731}, "barrier for hopping along the step's foot": {"r²SCAN+rVV10": 0.51, "PBEsol": 0.577, "RPBE": 0.46}, "barrier for descending by a hop": {"r²SCAN+rVV10": 0.962, "PBEsol": 1.076, "RPBE": 0.854}, "Ehrlich–Schwoebel barrier, by a hop": {"r²SCAN+rVV10": 0.241, "PBEsol": 0.251, "RPBE": 0.159}, "barrier for descending by exchange": {"r²SCAN+rVV10": 0.267, "PBEsol": 0.313, "RPBE": 0.112}, "Ehrlich–Schwoebel barrier, by exchange": {"r²SCAN+rVV10": -0.455, "PBEsol": -0.512, "RPBE": -0.582}, "energy at the step's foot, from the terrace": {"r²SCAN+rVV10": -0.26, "PBEsol": -0.255, "RPBE": -0.19}, "adsorption energy at the step's foot": {"r²SCAN+rVV10": -3.75, "PBEsol": -3.948, "RPBE": -2.923}}, "agreement_between_methods": ["The barrier for hopping along the step's foot spans 0.117 eV among these 3 methods, or 23% of their mean size.", "The adsorption energy at the step's foot spans 1.025 eV among these 3 methods, or 29% of their mean size.", "Of descent by a hop and descent by exchange, descent by exchange is lower in r²SCAN+rVV10, PBEsol and RPBE.", "They agree on the sign of each energy that more than one of them gives."], "rates_per_second": {"about": "At 25, 100, 250 and 400 °C, for crossing one copy of that saddle from the site that its barrier counts from, by transition-state theory with no tunnelling or recrossing. Every method takes r²SCAN+rVV10's prefactors, which treat the adatom alone, on a held slab, as a quantum harmonic oscillator. The prefactors haven't been checked against measurements, and an error of 0.1 eV in a barrier changes a rate 49-fold at 25 °C and 5.6-fold at 400 °C.", "hopping on the terrace": {"prefactor": "4.4e12, 4.4e12, 4.3e12, 4.3e12 (from vibrations of 4.4, 4.7 and 5.0 THz at the site, and 4.4 and 5.5 THz across the saddle)", "r²SCAN+rVV10": "1.8e-1, 8.7e1, 1.0e5, 5.1e6", "PBEsol": "5.6e-3, 5.5e0, 1.4e4, 1.1e6", "RPBE": "1.9e0, 5.8e2, 3.9e5, 1.5e7", "fastest_over_slowest": "3.4e2, 1.1e2, 28, 13"}, "hopping along the step's foot": {"prefactor": "4.4e12, 4.4e12, 4.4e12, 4.4e12 (from vibrations of 4.2, 4.4 and 5.0 THz at the site, and 3.8 and 5.6 THz across the saddle)", "r²SCAN+rVV10": "1.1e4, 5.7e5, 5.4e7, 6.7e8", "PBEsol": "7.9e2, 7.1e4, 1.2e7, 2.1e8", "RPBE": "7.5e4, 2.7e6, 1.6e8, 1.6e9", "fastest_over_slowest": "95, 38, 13, 7.5"}, "descending by a hop": {"prefactor": "4.6e12, 4.6e12, 4.6e12, 4.5e12 (from vibrations of 4.5, 4.6 and 5.0 THz at the site, and 4.3 and 5.3 THz across the saddle)", "r²SCAN+rVV10": "2.5e-4, 4.7e-1, 2.5e3, 2.9e5", "PBEsol": "3.0e-6, 1.3e-2, 2.0e2, 4.0e4", "RPBE": "1.7e-2, 1.3e1, 2.7e4, 1.8e6", "fastest_over_slowest": "5.7e3, 1.0e3, 1.4e2, 46"}, "descending by exchange": {"prefactor": "4.4e12, 4.4e12, 4.3e12, 4.3e12 (assumed to be that for hopping on the terrace, so these rates may be tenfold off or more)", "note": "The barrier is under 3 kT from 250 °C in RPBE. The motion is then no longer by separate hops, and the rate is only a scale.", "r²SCAN+rVV10": "1.3e8, 1.1e9, 1.2e10, 4.3e10", "PBEsol": "2.2e7, 2.6e8, 4.2e9, 2.0e10", "RPBE": "5.6e10, 1.3e11, 3.6e11, 6.3e11", "fastest_over_slowest": "2.5e3, 5.2e2, 86, 32"}}, "sites_and_saddles_in_r²SCAN+rVV10": {"terrace site": {"nearest_neighbours_A": "3 Au at 2.60, 1 Au at 2.61", "distance_beyond_the_edge's_row_A": -4.26, "height_over_the_edge's_row_A": 1.69, "most_displaced_atom_of_the_slab": "Au, by 0.13 Å", "adatom's_Bader_charge_e": 0.93, "adatom's_Hirshfeld_moment_muB": 4.7, "cell's_moment_muB": 4.97, "change_in_the_work_function_eV": -0.39, "atoms_around_the_adatom_A": "Mn 0.00 0.00 0.00; Au -1.54 -1.25 -1.68; Au 1.54 -1.25 -1.69; Au 1.55 1.68 -1.25; Au -1.55 1.68 -1.26; Au 0.00 0.54 -3.51"}, "saddle on the terrace": {"energy_over_the_terrace_site_eV": 0.792, "nearest_neighbours_A": "1 Au at 2.51, 1 Au at 2.52", "distance_beyond_the_edge's_row_A": -4.26, "height_over_the_edge's_row_A": 2.09, "most_displaced_atom_of_the_slab": "Au, by 0.17 Å", "adatom's_Bader_charge_e": 0.8, "adatom's_Hirshfeld_moment_muB": 5.02, "cell's_moment_muB": 5.15, "change_in_the_work_function_eV": -0.5, "adatom's_rough_share_of_the_motion_along_the_path": 0.93, "atoms_around_the_adatom_A": "Mn 0.00 0.00 0.00; Au -0.01 -1.29 -2.15; Au 0.01 1.86 -1.70; Au -2.88 -1.12 -2.10; Au 2.88 1.68 -1.69; Au 2.88 -1.13 -2.11; Au -2.88 1.69 -1.70"}, "site at the brink": {"energy_over_the_terrace_site_eV": 0.071, "nearest_neighbours_A": "2 Au at 2.59, 2 Au at 2.62", "distance_beyond_the_edge's_row_A": -1.41, "height_over_the_edge's_row_A": 1.6, "most_displaced_atom_of_the_slab": "Au, by 0.16 Å", "adatom's_Bader_charge_e": 0.92, "adatom's_Hirshfeld_moment_muB": 4.69, "cell's_moment_muB": 4.91, "change_in_the_work_function_eV": -0.43, "atoms_around_the_adatom_A": "Mn 0.00 0.00 0.00; Au -1.55 -1.31 -1.61; Au 1.55 -1.31 -1.61; Au 1.50 1.69 -1.32; Au -1.50 1.69 -1.32; Au 0.00 0.59 -3.48"}, "saddle of the descent by a hop": {"energy_over_the_terrace_site_eV": 1.033, "nearest_neighbours_A": "2 Au at 2.52", "distance_beyond_the_edge's_row_A": 0.56, "height_over_the_edge's_row_A": 1.92, "most_displaced_atom_of_the_slab": "Au, by 0.17 Å", "adatom's_Bader_charge_e": 0.75, "adatom's_Hirshfeld_moment_muB": 5.1, "cell's_moment_muB": 5.32, "change_in_the_work_function_eV": -0.57, "adatom's_rough_share_of_the_motion_along_the_path": 0.97, "atoms_around_the_adatom_A": "Mn 0.00 0.00 0.00; Au 1.60 -0.26 -1.93; Au -1.61 -0.28 -1.92; Au 0.00 1.67 -3.38; Au 1.45 -3.09 -2.30; Au -1.45 -3.11 -2.30"}, "saddle of the descent by exchange": {"energy_over_the_terrace_site_eV": 0.338, "nearest_neighbours_A": "1 Au at 2.52, 1 Au at 2.53, 1 Au at 2.59, 1 Au at 2.73, 1 Au at 2.86", "distance_beyond_the_edge's_row_A": -1.04, "height_over_the_edge's_row_A": 0.96, "most_displaced_atom_of_the_slab": "Au, by 1.14 Å, with its neighbours 1 Mn at 2.52, 1 Au at 2.68, 2 Au at 2.78 Å", "adatom's_Bader_charge_e": 0.99, "adatom's_Hirshfeld_moment_muB": 4.54, "cell's_moment_muB": 4.8, "change_in_the_work_function_eV": -0.2, "adatom's_rough_share_of_the_motion_along_the_path": 0.46, "atoms_around_the_adatom_A": "Mn 0.00 0.00 0.00; Au -1.26 2.16 -0.28; Au -1.13 -1.99 -1.08; Au 2.17 1.21 -0.74; Au 1.88 -1.68 -1.05; Au 0.47 0.15 -2.82; Au -2.31 0.12 -2.80; Au 0.53 3.03 -2.23; Au -3.84 1.24 -0.76"}, "site at the step's foot": {"energy_over_the_terrace_site_eV": -0.26, "nearest_neighbours_A": "2 Au at 2.63, 2 Au at 2.67, 1 Au at 2.79", "distance_beyond_the_edge's_row_A": 2.96, "height_over_the_edge's_row_A": -0.19, "most_displaced_atom_of_the_slab": "Au, by 0.19 Å", "adatom's_Bader_charge_e": 0.98, "adatom's_Hirshfeld_moment_muB": 4.65, "cell's_moment_muB": 4.88, "change_in_the_work_function_eV": -0.26, "atoms_around_the_adatom_A": "Mn 0.00 0.00 0.00; Au -1.60 -1.03 -1.82; Au 1.59 -1.03 -1.83; Au 1.47 1.81 -1.30; Au -1.48 1.81 -1.30; Au 0.00 -2.77 -0.25; Au 0.00 0.59 -3.65; Au 2.92 -2.97 -0.25; Au -2.92 -2.98 -0.25"}, "saddle along the step's foot": {"energy_over_the_terrace_site_eV": 0.251, "nearest_neighbours_A": "1 Au at 2.53, 1 Au at 2.69, 1 Au at 2.77, 1 Au at 2.78", "distance_beyond_the_edge's_row_A": 2.53, "height_over_the_edge's_row_A": 0.23, "most_displaced_atom_of_the_slab": "Au, by 0.42 Å", "adatom's_Bader_charge_e": 0.95, "adatom's_Hirshfeld_moment_muB": 4.78, "cell's_moment_muB": 5.0, "change_in_the_work_function_eV": -0.31, "adatom's_rough_share_of_the_motion_along_the_path": 0.85, "atoms_around_the_adatom_A": "Mn 0.00 0.00 0.00; Au -0.02 -0.59 -2.46; Au -0.01 2.20 -1.56; Au 1.41 -2.32 -0.55; Au -1.44 -2.32 -0.56; Au 2.91 -0.45 -2.03; Au -2.94 -0.45 -2.03; Au 2.86 2.32 -1.73; Au -2.89 2.32 -1.72"}}, "clean_surface": {"work_function_eV": {"r²SCAN+rVV10": 5.13, "PBEsol": 5.18, "RPBE": 4.89}}, "free_atom": {"moment_muB": {"r²SCAN+rVV10": 5.0, "PBEsol": 5.0, "RPBE": 5.0}}, "run_times": ["r²SCAN+rVV10 relaxation of a bulk metal in the DFT code (1 atoms): 8 s on 8 vCPUs (AMD EPYC).", "r²SCAN+rVV10 relaxation of a clean slab (80 atoms): 1,035 s on 16 vCPUs (AMD EPYC 9755).", "search for sites and paths on the learned potential PET-OMat-S v1.0.0 (81 atoms): 170 s on 8 vCPUs (Intel Xeon).", "r²SCAN+rVV10 single points that steer the search in the DFT code, 8 runs (81 atoms): 17 to 22 s each on one H100.", "search for sites and paths on the learned potential PET-OMat-S v1.0.0, corrected to the DFT points so far, 3 runs (81 atoms): 142 to 295 s each on 8 vCPUs (AMD EPYC, Intel Xeon).", "r²SCAN+rVV10 points that settle a minimum, and its search for lower states, in the DFT code, 3 runs (81 atoms): 34 to 38 s each on one H100.", "r²SCAN+rVV10 points that settle a saddle, and its search for lower states, in the DFT code, 4 runs (81 atoms): 43 to 61 s each on one H100.", "r²SCAN+rVV10 single point of a clean slab, with the search for lower states, in the DFT code (80 atoms): 43 s on one H100.", "r²SCAN+rVV10 states of a free atom in the DFT code (1 atoms): 39 s on 8 vCPUs (AMD EPYC).", "r²SCAN+rVV10 single points for the adatom's vibrations in the DFT code, 6 runs (81 atoms): 48 to 59 s each on one H100.", "PBEsol relaxation of a bulk metal in the DFT code (1 atoms): 7 s on 8 vCPUs (AMD EPYC).", "PBEsol relaxation of a clean slab, 2 runs (80 atoms): 87 to 817 s each on 16 vCPUs (Intel Xeon 6975P-C, Intel Xeon Platinum 8488C).", "PBEsol single point of a clean slab, with the search for lower states, in the DFT code (80 atoms): 424 s on 16 vCPUs (Intel Xeon 6975P-C).", "PBEsol states of a free atom in the DFT code (1 atoms): 10 s on 8 vCPUs (AMD EPYC).", "PBEsol points that settle a minimum, and its search for lower states, in the DFT code, 3 runs (81 atoms): 28 to 30 s each on one H100.", "PBEsol points that settle a saddle, and its search for lower states, in the DFT code, 4 runs (81 atoms): 37 to 52 s each on one H100.", "RPBE relaxation of a bulk metal in the DFT code (1 atoms): 7 s on 8 vCPUs (AMD EPYC).", "RPBE relaxation of a clean slab, 2 runs (80 atoms): 122 to 603 s each on 16 vCPUs (AMD EPYC 9755).", "RPBE single point of a clean slab, with the search for lower states, in the DFT code (80 atoms): 672 s on 16 vCPUs (AMD EPYC 9755).", "RPBE states of a free atom in the DFT code (1 atoms): 13 s on 8 vCPUs (AMD EPYC).", "RPBE points that settle a minimum, and its search for lower states, in the DFT code, 3 runs (81 atoms): 29 to 41 s each on one H100.", "RPBE points that settle a saddle, and its search for lower states, in the DFT code, 4 runs (81 atoms): 34 to 41 s each on one H100."]}